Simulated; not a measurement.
{"formula": "VPdPt2", "space_group": "I4/mmm", "property": "magnetic ground state among collinear orders", "method": {"name": "r²SCAN", "program": "dft", "known_error": "On metals of V to Ni other than oxides and halides in our tests, it told rightly whether a magnet has a net moment or is an antiferromagnet in 82 of 96, made strong magnets' net moments 14% too large on average, and gave moments to 13 of 22 that have no magnetic order. Its competing phases and elements may have used any of our builds. Put on one zero, their energies agreed within 0.13 meV per atom in nine of ten, but about one magnetic run in fifty ended in another state."}, "notes": ["The moments are spins alone, and a site's is that within a sphere whose radius is about 0.4 of its atom's shortest bond.", "The values with spin–orbit coupling rest on a further run, with no atom moved and the spins started along c. All the others leave it out.", "Plain r²SCAN's moments in the antiferromagnetic metals that we tested were about right where the measured ones are large, but 1 to 2 μB too high where those are about 2 μB or less. Plain r²SCAN also gives moments, small or large, to many metals that have no magnetic order."], "caution": "Some of these results are doubtful; see the notes after them.", "structure": {"cell": {"a": 3.865, "c": 7.817}, "sites": [["V", "2a", 0, 0, 0], ["Pd", "2b", 0, 0, 0.5], ["Pt", "4d", 0, 0.5, 0.25]], "relaxed_in": "r²SCAN", "starting_structure": "a calculated one from the Open Quantum Materials Database"}, "values": {"magnetic_order": "antiferromagnetic", "kind_of_order_is_decided_in_this_method": true, "net_moment_μB_per_formula_unit": 0.0, "site_moments_μB": {"V": [1.39, -1.39], "Pd": [0.09, -0.09]}, "with_spin_orbit": {"sizes_of_spin_moments_μB": {"V": 1.38}}, "without_it_on_the_same_k_points": {"sizes_of_spin_moments_μB": {"V": 1.39}}, "list_of_orders": [{"order": "the ground state's order (spins opposed in all of the V–V pairs at 3.87 Å and half at 4.76 Å)", "energy_meV_per_magnetic_atom": -48}, {"order": "spins opposed in none of the V–V pairs at 3.87 Å and all at 4.76 Å", "energy_meV_per_magnetic_atom": -8.6}, {"order": "parallel spins", "energy_meV_per_magnetic_atom": 0}, {"order": "spins opposed in half of the V–V pairs at 3.87 Å and half at 4.76 Å (1.1 μB on V)", "energy_meV_per_magnetic_atom": 14.0}]}, "ground_state": {"method": "r²SCAN", "program": "dft", "energy_above_hull_meV_per_atom": 0}, "notes_on_the_results": {"notes": ["By their coarse meshes of k-points, the list's energies can be several meV off.", "Spins are opposed in all of the V–V pairs at 3.87 Å and in half at 4.77 Å. The spins form alternating (110) layers, 2.7 Å apart.", "This is the lowest state found from five collinear starts. The list's distances and energies, per V, are from rougher runs with fewer k-points, on the structure relaxed from parallel spins. With the two compared states relaxed and with the full k-points, this state lies 43 meV per V below parallel spins. The list leaves out the state without moments, which lies at +69."]}}